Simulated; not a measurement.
{"formula": "CsK2NpO4", "space_group": "C2/m", "property": "magnetic ground state among collinear orders", "method": {"name": "r²SCAN+U (U = 1 eV on Np)", "program": "dft", "known_error": "Our tests don't give its error for the magnetic order of a compound of Np or Pu, and it can choose the wrong order, or give one to a crystal that really has none."}, "notes": ["The moments are spins alone, and a site's is that within a sphere whose radius is about 0.4 of its atom's shortest bond.", "A label such as O2 counts that element's sites, in the structure's order.", "The values with spin–orbit coupling rest on a further run, with no atom moved and the spins started along c. All the others leave it out. A small change in an actinide's spin doesn't show that the coupling matters little.", "The moments on neptunium are the spins alone, without the orbital moment, which opposes the spin and is usually as large or larger. The real moments on neptunium, and their order, may be quite different, or they may vanish.", "With spin–orbit coupling a gap in r²SCAN+U is usually too narrow, so it needn't be nearer the real one than the gap without."], "caution": "Some of these results are doubtful; see the notes after them.", "structure": {"cell": {"a": 12.423, "b": 3.603, "c": 7.301, "beta": 98.89}, "sites": [["Cs", "2a", 0, 0, 0], ["K", "4i", 0.2497, 0, 0.7055], ["Np", "2d", 0, 0.5, 0.5], ["O", "4i", 0.0961, 0, 0.4076], ["O", "4i", 0.4007, 0, 0.2604]], "relaxed_in": "r²SCAN+U (U = 1 eV on Np)", "starting_structure": "a calculated one from the Alexandria database"}, "values": {"magnetic_order": "ferromagnetic", "kind_of_order_is_decided_in_this_method": false, "net_moment_μB_per_formula_unit": 2.0, "magnetisation_T": 0.14, "site_moments_μB": {"Np": 1.74, "O2": -0.09}, "with_spin_orbit": {"sizes_of_spin_moments_μB": {"Np": 1.63}, "net_spin_moment_μB_per_formula_unit": 1.9}, "without_it_on_the_same_k_points": {"sizes_of_spin_moments_μB": {"Np": 1.74}, "net_spin_moment_μB_per_formula_unit": 2.0}, "list_of_orders": [{"order": "spins opposed in none of the Np–Np pairs at 3.60 Å, none at 6.47 Å and all at 7.30 Å", "energy_meV_per_magnetic_atom": -0.1}, {"order": "spins opposed in none of the Np–Np pairs at 3.60 Å, all at 6.47 Å and none at 7.30 Å", "energy_meV_per_magnetic_atom": -0.1}, {"order": "spins opposed in none of the Np–Np pairs at 3.60 Å, half at 6.47 Å and none at 7.30 Å", "energy_meV_per_magnetic_atom": -0.1}, {"order": "spins opposed in none of the Np–Np pairs at 3.60 Å, all at 6.47 Å and all at 7.30 Å", "energy_meV_per_magnetic_atom": -0.1}, {"order": "parallel spins", "energy_meV_per_magnetic_atom": 0}, {"order": "spins opposed in all of the Np–Np pairs at 3.60 Å, half at 6.47 Å and none at 7.30 Å", "energy_meV_per_magnetic_atom": 9.1}]}, "ground_state": {"method": "r²SCAN+U", "program": "dft", "energy_above_hull_meV_per_atom": 31}, "notes_on_the_results": {"notes": ["By their coarse meshes of k-points, the list's energies can be several meV off.", "The magnetic order is undecided, since the lowest states are too close to rank with confidence. One of them has opposed spins and no net moment, and the values are for another.", "No state is clearly lower than this one, of those found from 11 collinear starts. The list's distances and energies, per Np, are from rougher runs with fewer k-points, on the structure relaxed from parallel spins. With the full k-points, and relaxed only where that promised a gain, the best other state lies 0.1 meV per Np lower. That is so slight that parallel spins are shown by convention. The gap depends on the order: in r²SCAN+U and on the same k-points, another state, with opposed spins and no net moment, has a gap that is 0.13 eV wider. The list leaves out further states, from −0.1 up.", "The electrons with a U may settle in several states, and this is the lowest that a search found in this cell."]}}